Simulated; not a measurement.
{"formula": "CsFeI3", "space_group": "C2/c", "property": "Bader charges", "method": {"name": "r²SCAN+U+rVV10 (U = 2.5 eV on Fe), with Bader's analysis of the density", "program": "our DFT code", "known_error": "In our tests on over 100 crystals, our DFT code's and VASP's mean charges of an element differed by 0.01 e in the median, and by about 0.3 e at most, in perchlorates, where our DFT code's match a calculation with all the electrons."}, "notes": ["A Bader charge is not an oxidation state: in a salt it's usually smaller, and in an alloy it also counts how the atoms share the space.", "Our own script averages the atoms' charges, and gives any maximum of the density on a bond between two like atoms of a non-metal or metalloid to those atoms.", "The values leave out spin–orbit coupling.", "The remaining notes are on the crystal's structure and ground state.", "In our tests on five chlorides and bromides, the gap in r²SCAN with a U was up to 1.5 eV too narrow.", "With spin–orbit coupling a gap in r²SCAN+U+rVV10 is usually too narrow, so it needn't be nearer the real one than the gap without.", "r²SCAN+U+rVV10 can choose the wrong magnetic order, or give one to a crystal that really has none.", "With a U, an order of the d orbitals can distort a crystal far more than it really does."], "caution": "The crystal's structure or ground state is in some doubt; see the notes after the results.", "structure": {"cell": {"a": 8.067, "b": 14.073, "c": 6.804, "beta": 90.55}, "sites": [["Cs", "4e", 0, 0.3313, 0.25], ["Fe", "4a", 0, 0, 0], ["I", "4e", 0, 0.8356, 0.25], ["I", "8f", 0.246, 0.0809, 0.2618]], "relaxed_in": "r²SCAN+U+rVV10 (U = 2.5 eV on Fe)", "starting_structure": "a calculated one from the Materials Cloud three-dimensional crystals database, as copied in the data set Massive Atomic Diversity"}, "values": {"mean_charges_e": {"Cs": 0.84, "Fe": 1.08, "I": -0.64}, "mean_basin_volumes_Å3": {"Cs": 40.3, "Fe": 13.0, "I": 46.6}}, "ground_state": {"method": "r²SCAN+U+rVV10", "program": "our DFT code", "energy_above_hull_meV_per_atom": 0, "magnetic_order": "antiferromagnetic"}, "notes_on_the_results": {"notes": ["The remaining notes are on the crystal's structure and ground state.", "The crystal's relaxation began in space group P6_3/mmc with 10 atoms in the primitive cell, and didn't keep that symmetry.", "The ground state's band edges weren't searched for again with spin–orbit coupling, so its gap with that may be too wide."]}, "run_times": {"this_property": ["Our DFT code, r²SCAN+U+rVV10 single point with Bader charges (20 atoms, 80 k-points, spin-polarised): 67 s on 16 vCPUs (AMD EPYC)."]}}